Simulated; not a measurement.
{"formula": "Rh4SbAs3", "space_group": "Pm", "property": "optical response and colour of a metal", "method": {"name": "r²SCAN", "program": "dft", "known_error": "In our tests on 21 metals, its reflectance near 633 nm missed the measured one by 4 percentage points in the median, but by 19 to 28 in copper, TiN and AuAl₂, and in an earlier test by 38 in VN."}, "notes": ["The spectrum is that of independent particles, without local fields or spin–orbit coupling. The free electrons' damping isn't calculated, but taken as 0.1 eV. The transitions between bands are smeared by 0.1 eV, and their lifetimes, which would smooth peaks and dips, are left out.", "A reflectance is a flat surface's at normal incidence, and the colour is that of its mirror reflection in daylight. They and ε are means over polarisations. The film is free-standing and has that mean ε, and the sunlight is AM1.5G. The sphere is far smaller than the wavelength, and a value for a range is a mean over photon energy.", "The lowest plasmon is taken as the first energy at which ε₁ rises through zero with an ε₂ under 2, or under 5 if that zero is sharp. The strongest peak of energy loss can lie far higher. Over 8 eV ε₁ often grazes zero, so the plasmon can be many eV wide, and another zero could have counted. Its energy hasn't been tested against measurement."], "structure": {"cell": {"a": 5.756, "b": 3.67, "c": 6.214, "beta": 90.1}, "sites": [["Rh", "1a", 0, 0, 0], ["Rh", "1a", 0.4897, 0, 0.9053], ["Rh", "1b", 0.0079, 0.5, 0.4043], ["Rh", "1b", 0.4872, 0.5, 0.533], ["Sb", "1a", 0.6861, 0, 0.2983], ["As", "1a", 0.1876, 0, 0.6255], ["As", "1b", 0.2891, 0.5, 0.1164], ["As", "1b", 0.791, 0.5, 0.7974]], "relaxed_in": "r²SCAN", "starting_structure": "a calculated one from the Open Quantum Materials Database"}, "values": {"unscreened_plasma_energy_of_free_electrons_eV": 2.9, "least_unscreened_plasma_energy_over_polarisations_eV": 2.45, "polarisation_of_plasmon_and_onset": "in the direction in which the crystal conducts best", "lowest_plasmon_eV": 20.28, "interband_onset_eV": null, "reflectance_percent": {"450 nm": 48, "550 nm": 51, "633 nm": 51, "650 nm": 51}, "permittivity_at_633_nm": {"ε1": 8.5, "ε2": 22}, "interband_ε2": {"0.5 eV": 42, "0.75 eV": 36, "1 eV": 26, "1.25 eV": 21, "1.5 eV": 19, "2 eV": 22, "3 eV": 15, "5 eV": 14}, "colour_CIELAB": {"L*": 77, "a*": 0, "b*": 3, "C*": 3}, "sunlight_absorbed_by_an_opaque_piece_percent": 48, "daylight_through_a_10_nm_film_percent": 22, "width_of_hyperbolic_range_eV": 0.0, "absorption_of_a_small_sphere_in_water_um2_per_um3": {"400 to 700 nm": 12, "700 to 1350 nm": 4.9}, "mean_interband_ε2_from_800_to_2500_nm": 28}, "ground_state": {"method": "r²SCAN", "program": "dft", "energy_above_hull_meV_per_atom": 40, "magnetic_order": "none"}, "notes_on_the_results": {"notes": ["The free electrons' plasma energy is 2.90 eV (3.2 along b, 3.0 at 3° from c and 2.5 nearly perpendicular to the bc plane). The plasmon is given for light polarised in the direction in which the crystal conducts best. That polarisation's ε₁ first rises through zero at 1.14 eV, but with an ε₂ of 27 that is too damped to count as a plasmon. The lowest zero that is sharp, or has little loss, is the plasmon at 20.28 eV.", "For light polarised in the direction in which the crystal conducts best, the ε₂ of the transitions between bands is already over 1 at 0.3 eV, the lowest energy that is looked at, so no onset is given. A clear window, in which it stays under 1 just above the plasmon, is looked for only where the plasmon lies under 5 eV.", "At 633 nm, depending on the polarisation, the reflectance runs from 46 to 54%, a contrast of 8 points.", "The absorption of a small sphere of it in water has no strong, clear peak between 0.5 and 5 eV, but rises to 35 μm² per μm³ by 5 eV. The sphere's plasmon needs ε₁ near −3.5 and a small ε₂.", "From 0.32 eV to 1.14 eV, ε₁ is negative for one polarisation and positive for another, and that is the widest of several such stretches. But to count as hyperbolic it has to be larger in size than ε₂ in both, and no such range is 0.05 eV wide. Within that stretch it comes nearest at 0.54 eV, where ε is −13 + 35i along c and 15 + 43i along a."]}, "run_times": {"this_property": ["r²SCAN single point with independent-particle optics (8 atoms, 450 k-points, 225-point k-mesh for the optics, 125 bands, k·p interpolation between the k-points): 2.1 min on 4 vCPUs (AMD EPYC)."]}}